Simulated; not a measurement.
{"formula": "GeSi", "space_group": "F-43m", "property": "point defect", "of": {"defect": "Ge vacancy"}, "method": {"name": "HSE06 supercell at one k-point, with the atoms held where r²SCAN left them after a search in PBEsol, and corrected for its size", "program": "VASP 6.6.1, with our DFT code for the band gap and the permittivities, and pydefect 0.10.1 for the correction", "known_error": "Seven anion vacancies' levels were 0.5 eV from measured ones on average."}, "caution": "Some of these results are doubtful; see the notes after them.", "structure": {"cell": {"a": 5.545}, "sites": [["Ge", "4a", 0, 0, 0], ["Si", "4c", 0.25, 0.25, 0.25]], "relaxed_in": "r²SCAN", "starting_structure": "a calculated one from the Materials Project"}, "values": {"host_band_gap_eV": 1.1}, "ground_state": {"method": "r²SCAN", "program": "our DFT code", "energy_above_hull_meV_per_atom": 13, "magnetic_order": "none"}, "notes_on_the_results": {"notes": ["Charges from +4 to −4 were calculated, in a supercell of 54 atoms whose images lie 11.8 Å apart. There, at one mean-value k-point, away from Γ, VASP relaxed 29 defect structures with PBEsol, and then, with r²SCAN, the best at each charge that the defect held. A relaxation stops, often at its first step in the second functional, once it is predicted to gain under 4 meV more in the first or 8 meV in the second, and that gain is counted. One that runs out of steps may have up to 50 meV left. The size correction (after Kumagai and Oba) uses a static permittivity of 13.0.", "VASP then ran HSE06 on five of the defect's structures and on the perfect cell, with the atoms held. Those are the states that were stable in r²SCAN or might become so, and the hybrid hasn't tested any other charge. The valence-band top is the perfect cell's highest level, moved by r²SCAN's step from its k-point to the true top, and the gap of 1.1 eV is HSE06's by our DFT code.", "A carrier that is widely spread in r²SCAN isn't shown to be localised in the hybrid. In so small a cell its exchange with itself and the size correction then make its level too deep, so that isn't settled. In our tests such acceptors came out 0.15 to 0.35 eV deeper than measured.", "As the Fermi level rises through the gap, the defect's charge goes from 0 to −1, then −2. (0/−1) isn't settled, and came out 0.63 eV above the valence-band top and 0.47 eV below the conduction-band bottom. (−1/−2) isn't settled, and came out 0.85 eV above the valence-band top and 0.25 eV below the conduction-band bottom. No positive state was found to be stable in the gap.", "Counting from the valence-band top, the study from r²SCAN's energies, in the same gap, has (0/−1) at 0.33 eV; (−1/−2) at 0.59 eV. Not all of that study's levels are settled.", "At a charge of 0, one Si atom nearby moves 2.2 Å, into the empty site, and then has 3 Si at 2.36 to 2.39 Å. At a charge of −1, with one unpaired electron and 57% of the atoms' spin on three Ge and one Si, one Si atom nearby moves 2.1 Å, into the empty site, and then has 3 Si at 2.39 Å. At a charge of −2, one Si atom nearby moves 2.0 Å, into the empty site, and then has 3 Si at 2.40 Å.", "That near the conduction-band bottom, and at so high a charge, (−1/−2) may not lie in the gap at all, given the error of the correction for the cell's size.", "At a charge of 0, −1 and −2 it has in effect become Si on Ge's site beside a vacancy of Si. No barrier to that change was calculated, so a plain vacancy may persist, with other levels. Only the nearest neighbours are listed, so longer bonds may be left out.", "Another form of this crystal is 5 meV per atom lower, so this one may be unstable to a distortion that this supercell can't hold.", "The remaining notes are on the crystal's structure and ground state.", "At its size, the gap in r²SCAN is typically 20 to 40% too narrow, by our tests, and can be under half the real one."]}, "run_times": {"this_property": ["Our DFT code, r²SCAN single point (2 atoms, 6×6×6 k-mesh): 2 s on 4 vCPUs (AMD EPYC 9R05).", "Our DFT code, HSE06 single point with band energies (2 atoms, 7×7×7 k-mesh, bands at 2 k-points): 6 s on 16 vCPUs (AMD EPYC).", "Our DFT code, r²SCAN single point with band energies (2 atoms, 432 k-points, bands at 4 k-points): 3 s on 4 vCPUs (Intel Xeon 6975P-C).", "Our DFT code, r²SCAN DFPT Γ-point phonons, permittivity and Born charges with their ground state (2 atoms, 7×7×7 k-mesh, 10×10×10 k-mesh for the density and further k-points of its own for the field's response): 12 s on 4 vCPUs (Intel Xeon 6975P-C).", "pydefect, finite-size charge corrections, 35 runs: 1 to 3 s each on 4 vCPUs, summing to 79 s.", "Its runs, timed or not, include those on the perfect crystal, and the semilocal search for the defect's structures."]}}